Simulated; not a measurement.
{"formula": "Pd7Bi3", "space_group": "C2/m", "property": "plasma frequency and Fermi velocity", "method": {"name": "r²SCAN", "program": "The DFT code and BoltzTraP2 26.3.1", "known_error": "In our tests on 28 metals, its plasma frequencies missed the measured ones by 13% in the median and were mostly too high, most of all in the magnets Fe and FeSn, at 1.7 and 2.6 times the measured."}, "notes": ["BoltzTraP2 interpolated the bands from 2684 irreducible k-points. The sums over the Fermi surface are at 300 K, without spin–orbit coupling. The plasma frequency is Drude's, unscreened. All electrons are taken to have one mean free path λ, which isn't calculated. Correlations that make electrons heavier are left out."], "caution": "The crystal's structure or ground state is in some doubt; see the notes after the results.", "structure": {"cell": {"a": 15.257, "b": 4.211, "c": 5.87, "beta": 106.26}, "sites": [["Pd", "2a", 0, 0, 0], ["Pd", "4i", 0.1977, 0, 0.6252], ["Pd", "4i", 0.3983, 0, 0.1755], ["Pd", "4i", 0.4051, 0, 0.6835], ["Bi", "2c", 0, 0, 0.5], ["Bi", "4i", 0.1923, 0, 0.1467]], "relaxed_in": "r²SCAN", "starting_structure": "a calculated one from the Alexandria database"}, "values": {"plasma_frequency_eV": 3.53, "rms_fermi_velocity_1e5_m_per_s": 4.36, "resistivity_times_mean_free_path_1e-16_ohm_m2": 18.7, "lowest_plasma_frequency_eV": 3.38, "highest_plasma_frequency_eV": 3.61, "resistivity_times_mean_free_path_along_best_axis_1e-16_ohm_m2": 18.0, "resistivity_times_mean_free_path_along_worst_axis_1e-16_ohm_m2": 19.8}, "ground_state": {"method": "r²SCAN", "program": "dft", "energy_above_hull_meV_per_atom": 58, "magnetic_order": "none"}, "notes_on_the_results": {"notes": ["The plasma frequency is 3.61 eV at 25° from [101], 3.60 along b and 3.38 at 24° from [10−1], with a root mean square of 3.53. On their own k-mesh, these sums have 0.45 states per eV and atom at the Fermi level.", "The resistivity times λ is 18.0 × 10⁻¹⁶ Ω m² along b, 18.4 at 18° from [101] and 19.8 at 24° from c, with a harmonic mean of 18.7.", "The remaining notes are on the crystal's structure and ground state.", "Learned potentials relaxed some other structures of this formula and put them higher, and DFT didn't calculate them, so one may still be lower."]}, "run_times": {"this_property": ["r²SCAN single point with band energies, 9 runs (10 atoms, 240 k-points): from 8 s (bands at 128 k-points) to 46 s (bands at 947 k-points) on 16 vCPUs, summing to 3.0 min.", "BoltzTraP2, band interpolation and Boltzmann transport, 4 runs (10 atoms): from 5 s (5 bands, 128 irreducible k-points) to 57 s (6 bands, 2,684 irreducible k-points) on 4 vCPUs (AMD EPYC), summing to 77 s.", "Together these used 54 vCPU-minutes."]}}